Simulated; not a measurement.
{"formula": "NbPd6Au5", "space_group": "Cmmm", "property": "Bader charges", "method": {"name": "r²SCAN, with Bader's analysis of the density", "program": "our DFT code", "known_error": "In our tests on over 100 crystals, our DFT code's and VASP's mean charges of an element differed by 0.01 e in the median, and by about 0.3 e at most, in perchlorates, where our DFT code's match a calculation with all the electrons."}, "notes": ["Sites are numbered by element in the order of the structure's list, and are given only where an element's atoms differ by 0.05 e or more.", "A Bader charge is not an oxidation state: in a salt it's usually smaller, and in an alloy it also counts how the atoms share the space.", "Our own script averages the atoms' charges, and gives any maximum of the density on a bond between two like atoms of a non-metal or metalloid to those atoms.", "Electrons between the atoms, as in an electride, count as an atom's unless the density has a maximum there.", "The values leave out spin–orbit coupling."], "structure": {"cell": {"a": 4.059, "b": 12.223, "c": 7.783}, "sites": [["Nb", "2a", 0, 0, 0], ["Pd", "4l", 0, 0.5, 0.2377], ["Pd", "8n", 0, 0.1622, 0.2444], ["Au", "2d", 0, 0, 0.5], ["Au", "4i", 0, 0.334, 0], ["Au", "4j", 0, 0.334, 0.5]], "relaxed_in": "r²SCAN", "starting_structure": "a calculated one from the Alexandria database"}, "values": {"mean_charges_e": {"Nb": 1.62, "Pd": -0.09, "Au": -0.21}, "charges_of_unlike_sites_e": {"Pd1": -0.16, "Pd2": -0.06, "Au1": -0.13, "Au2": -0.34, "Au3": -0.14}, "mean_basin_volumes_Å3": {"Nb": 12.5, "Pd": 15.4, "Au": 17.6}}, "ground_state": {"method": "r²SCAN", "program": "our DFT code", "energy_above_hull_meV_per_atom": 0, "magnetic_order": "none"}, "run_times": {"this_property": ["Our DFT code, r²SCAN single point with Bader charges (12 atoms, 480 k-points): 15 s on 16 vCPUs (AMD EPYC)."]}}